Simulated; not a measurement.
{"formula": "Y2Ni5Si4", "space_group": "Fmmm", "property": "Bader charges", "method": {"name": "r²SCAN, with Bader's analysis of the density", "program": "our DFT code", "known_error": "In our tests on over 100 crystals, our DFT code's and VASP's mean charges of an element differed by 0.01 e in the median, and by about 0.3 e at most, in perchlorates, where our DFT code's match a calculation with all the electrons."}, "notes": ["Sites are numbered by element in the order of the structure's list, and are given only where an element's atoms differ by 0.05 e or more.", "A Bader charge is not an oxidation state: in a salt it's usually smaller, and in an alloy it also counts how the atoms share the space.", "Our own script averages the atoms' charges, and gives any maximum of the density on a bond between two like atoms of a non-metal or metalloid to those atoms.", "Electrons between the atoms, as in an electride, count as an atom's unless the density has a maximum there."], "structure": {"cell": {"a": 5.309, "b": 9.209, "c": 13.159}, "sites": [["Y", "8i", 0, 0, 0.3603], ["Ni", "4a", 0, 0, 0], ["Ni", "8e", 0.25, 0.25, 0], ["Ni", "8f", 0.25, 0.25, 0.25], ["Si", "16m", 0, 0.1512, 0.1317]], "relaxed_in": "r²SCAN", "starting_structure": "a calculated one from the Alexandria database"}, "values": {"mean_charges_e": {"Y": 1.74, "Ni": -0.73, "Si": 0.04}, "charges_of_unlike_sites_e": {"Ni1": -0.85, "Ni2": -0.5, "Ni3": -0.91}, "mean_basin_volumes_Å3": {"Y": 14.9, "Ni": 14.7, "Si": 14.4}}, "ground_state": {"method": "r²SCAN", "program": "our DFT code", "energy_above_hull_meV_per_atom": 103, "magnetic_order": "none"}, "run_times": {"this_property": ["Our DFT code, r²SCAN single point with Bader charges (11 atoms, 675 k-points): 21 s on 16 vCPUs (Intel Xeon)."]}}